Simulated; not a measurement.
{"formula": "RbYCu2Sb2", "space_group": "P-3m1", "property": "relaxed structure and formation energy", "method": {"name": "r²SCAN+rVV10", "program": "dft"}, "notes": ["A learned potential took the relaxation's first steps, and DFT finished it. No distortion of lower symmetry was looked for, except any that an order of spins or orbitals brings, so the crystal may be unstable against one.", "The values with spin–orbit coupling rest on a further run, with no atom moved. All the others leave it out.", "The hull is built from a list of measured and predicted phases of these elements, in the same method. Most of those were relaxed by a learned potential and then loosely by DFT, which in a few left the potential's cell as it was.", "In our tests the cohesive energies of 22 transition metals missed by 0.4 eV per atom on average, and a compound carries its elements' errors in proportion.", "The states at the Fermi level are averaged over about 0.1 eV.", "Our list of phases has no other structure of this formula, so none was compared."], "values": {"formation_energy_eV_per_atom": -0.65, "energy_above_hull_meV_per_atom": 8, "cohesive_energy_eV_per_atom": 3.82, "band_gap_eV": 0.0, "states_at_fermi_level_per_eV_per_atom": 0.18, "unenhanced_sommerfeld_coefficient_mJ_per_K2_per_mol_of_atoms": 0.43, "density_g_per_cm3": 5.76, "volume_Å3_per_atom": 26.2, "magnetic_order": "none", "formation_energy_with_spin_orbit_eV_per_atom": -0.65, "band_gap_with_spin_orbit_eV": 0.0, "states_at_fermi_level_with_spin_orbit_per_eV_per_atom": 0.18, "dimensions_of_bonding": 3, "is_polar": false, "nearest_neighbours_Å": {"Cu–Sb": 2.56, "Y–Cu": 3.06, "Rb–Sb": 3.72}, "neighbours": {"Rb": "6 Sb at 3.72 Å, 6 Cu at 3.91 Å and 6 Rb at 4.41 Å", "Y": "6 Cu at 3.06 Å and 6 Sb at 3.21 Å", "Cu": "3 Sb at 2.56 Å, 3 Y at 3.06 Å and 3 Rb at 3.91 Å [1 more Sb at 3.66 Å]", "Sb": "3 Cu at 2.56 Å, 3 Y at 3.21 Å and 3 Rb at 3.72 Å [1 more Cu at 3.66 Å]"}, "lowest_mixture_of_other_formulas": [{"formula": "RbSb", "space_group": "P2_1/c", "share_of_atoms": 0.333, "formation_energy_eV_per_atom": -0.569, "structure_is_from": "the Materials Project"}, {"formula": "YSb", "space_group": "Fm-3m", "share_of_atoms": 0.333, "formation_energy_eV_per_atom": -1.405, "structure_is_from": "the Materials Project"}, {"formula": "Cu", "share_of_atoms": 0.333}], "energy_above_that_mixture_meV_per_atom": 8}, "structure": {"cell": {"a": 4.409, "c": 9.337}, "sites": [["Rb", "1a", 0, 0, 0], ["Y", "1b", 0, 0, 0.5], ["Cu", "2d", "1/3", "2/3", 0.3174], ["Sb", "2d", "1/3", "2/3", 0.7097]], "relaxed_in": "r²SCAN+rVV10", "before_relaxation": {"source": "a calculated one from the Alexandria database", "space_group": "P-3m1", "cell": {"a": 4.472, "c": 9.456}, "sites": [["Rb", "1a", 0, 0, 0], ["Y", "1b", 0, 0, 0.5], ["Cu", "2d", "1/3", "2/3", 0.3236], ["Sb", "2d", "1/3", "2/3", 0.707]]}}, "notes_on_the_results": {"notes": ["The formation energy is relative to bcc Rb, hcp Y (ferromagnetic in r²SCAN+rVV10, unlike the real metal; the moments lower that metal by about 40 meV per Y atom), fcc Cu and rhombohedral Sb.", "The relaxed crystal is itself among the listed phases, one from Alexandria.", "No lower state came from starting with parallel spins.", "Its electrons could fill whole bands, but these overlap the next by at least 0.72 eV."], "on_the_method": {"known_error": "On compounds with a large volume per atom in our tests, it missed measured formation enthalpies by 0.06 eV per atom and volumes by 1.7% on average. Its competing phases and elements may have used any of our builds. Put on one zero, their energies agreed within 0.13 meV per atom in nine of ten, but about one magnetic run in fifty ended in another state."}}, "run_times": {"relaxation_and_ground_state": ["The learned potential PET-MAD, first guess at the structure, which DFT may not use (6 atoms): 11 s on 4 vCPUs (AMD EPYC).", "r²SCAN+rVV10 single point, 5 runs (6 atoms): from 8 s (243 k-points, light settings) to 16 s (576 k-points) on 4 vCPUs (Intel Xeon), summing to 66 s.", "r²SCAN+rVV10 relaxation, 2 runs (6 atoms): 7 s (243 k-points, 5 steps) and 15 s (576 k-points, 4 steps) on 16 vCPUs (Intel Xeon).", "r²SCAN+rVV10 single point with band energies (6 atoms, 375 k-points, bands at 191 k-points): 16 s on 16 vCPUs (Intel Xeon).", "r²SCAN+rVV10 single point with density of states (6 atoms, 144 k-points, 1,152-point k-mesh for the density of states): 22 s on 4 vCPUs (Intel Xeon).", "r²SCAN+rVV10+SOC single point with density of states (6 atoms, 144 k-points, 1,152-point k-mesh for the density of states): 16 s on 16 vCPUs (Intel Xeon).", "Together these used 21 vCPU-minutes."]}}